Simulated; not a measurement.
{"step": "(CH3)3CNH2* → CH3C(CH2)(CH3)NH2* + H*", "covered_by": "CH2CHCH2*, 3 in the cell, or 2.9 a nm²", "face": "Ru(0001)", "about": "Part of a network of reactions for the thermal atomic layer deposition of Ru on itself. The slab was cut from the crystal at rev-vdW-DF2's lattice (a = 2.711, c = 4.276 Å), and is 6.4 Å thick, with its lowest 50% of atoms held. In rev-vdW-DF2's tests of this slab with Cl, CO and an adatom, a finer k-mesh than the energies' moved an energy of adsorption by up to 0.01 eV (0.5%), a wider cell (where the site was the same) by 0.01 eV (0.6%), and more held layers by 0.07 eV (3.3%), where the percentages are of those energies' mean size.", "method": "Plane-wave PAW DFT in our DFT code. rev-vdW-DF2 made the structures and vibrations, from starts that learned potentials proposed, and r²SCAN+rVV10, optB88-vdW and RPBE are single points on those structures. optB88-vdW is close kin to rev-vdW-DF2, so their agreement shows little. RPBE has no dispersion, so it binds large fragments too weakly, to the slab and to each other. A star marks what is adsorbed. Energies are electronic, with no zero-point energy unless they say so. PET-MAD ran with D3 dispersion. The slab is Ru64, with its lowest 32 atoms held, in a cell of 1.02 nm² by 25 Å, with a dipole correction. Its k-mesh is 2×2 shifted for structures and 3×3 shifted for energies, which are extrapolated from a Gaussian smearing of 0.2 eV. Each energy had a search for lower electronic states. rev-vdW-DF2's also tested for a magnet, and the other methods have spin only where it found one. In a bond or a structure the slab's atoms are marked (s) and the layer's (l), and z is from the slab's highest atom under the layer alone. Atoms count as bonded within 1.22 times the sum of their covalent radii plus 0.1 Å, and hollows of different stacking aren't told apart. Wavenumbers are with the slab held still, so by the reduced mass the stretch of a bond to one of its atoms is too low, by up to about half where that atom is much the lighter. The layer is held still too, so the stretch of a heavy atom's bond to one of its light atoms can be several times too low. The layer's copies are spectators, and whatever the equation names is added to them. Every structure has that same count, which stay whole on the slab but are arranged anew, and its energy is taken against the layer alone, as its own search arranged it, which needn't be the lowest way. What is added can squeeze the spectators into the rest of a small cell, which can cost more than on a wide face at this coverage. Only a metal atom that is added, bare or in a complex, may bond to spectators, and not if one of its ligands is their like. Any other bond to one counts as another species, and so as another step. Whether such a layer would form, or last at a process's temperature, isn't tested here. Each reactant and product is at its lowest found, in a cell of its own with the whole layer.", "the_layer_alone_in_rev-vdW-DF2": {"copies_by_their_bonds": {"C to 1 Ru (×3)": 2, "C to 1 Ru; C to 2 Ru (×2)": 1}}, "search": "The learned potential PET-MAD began 18 scans and 40 guesses with the bonds half made, tried tops in 112 further arrangements of the spectators, and refined the lowest. DFT tried 3 of its lowest paths, and a lower one may exist. Moves between sites, of the spectators too, are taken to be faster than the step.", "known_errors": ["Against 15 barriers of small molecules on Ru, Rh, Ir and NiAl, derived from measurements (three are those of functionals that match molecular beams, one of them RPBE), the mean absolute error was 0.41 eV (46% of the mean size) in rev-vdW-DF2, 0.50 (55%) in r²SCAN+rVV10, 0.35 (39%) in optB88-vdW and 0.16 (18%) in RPBE. On average rev-vdW-DF2 put the 7 from the gas 0.56 eV (77%) too low, the 5 splittings on the surface 0.29 eV (31%) too low and the 3 recombinations 0.28 eV (22%) too high. In rev-vdW-DF2, 29 differences between them of over 0.2 eV (0.87 on average) were 58% off, and 86% had the right sign. So rev-vdW-DF2 missed our pass mark (0.2 eV and 25%, with differences under 50% off and 85% right in sign). RPBE met it. Trends between faces are barely tested. No measured case had a halogen, a precursor or a large ligand, or was on Mo or a silicide.", "That check is of clean faces. Among spectators only two values were checked, water's binding among O on Ru and CO's barrier to burning among O on Rh (with 0.44 of a layer, against the measured 0.5), and the mean absolute error was 0.18 eV (20% of the mean size) in rev-vdW-DF2, 0.33 (37%) in r²SCAN+rVV10, 0.18 (21%) in optB88-vdW and 0.27 (30%) in RPBE. These are too few for a pass.", "A lower arrangement may exist. A fragment that is no step's reactant has seldom had such a start.", "Of 161 random states and tops on covered faces, a search twice as long from another seed found one lower by over 0.1 eV for 29 (18%), by 1.12 eV at most, and only a higher one for 25. It found one for 1 of the 2 that had none.", "In 14 random cases with no spin in the narrower cells, VASP's r²SCAN+rVV10 gave the saddles' heights over their two ends within 0.008 eV of this program's on average (1.0% of their mean size), and 0.04 eV at worst."], "outcome": "The top is a saddle that was converged on DFT's forces, with a negative curvature along its mode. DFT relaxations from its two sides gave the structures before and after it. Those could stop at 0.05 eV/Å, so either may be a shelf and no true minimum.", "top_above_the_reactants_eV": {"covered": {"rev-vdW-DF2": 0.69, "r²SCAN+rVV10": 0.68, "optB88-vdW": 0.85, "RPBE": 1.08, "range": "0.40 eV, 48% of their mean size (0.17 eV without RPBE)"}, "clean": {"rev-vdW-DF2": 0.57, "r²SCAN+rVV10": 0.56, "optB88-vdW": 0.69, "RPBE": 0.85}}, "top_above_the_free_molecule_eV": {"covered": {"rev-vdW-DF2": -0.29, "r²SCAN+rVV10": -0.52, "optB88-vdW": -0.2, "RPBE": 1.67, "range": "2.19 eV, 327% of their mean size (0.32 eV without RPBE)", "signs": "differ, but only by RPBE's"}, "clean": {"rev-vdW-DF2": -0.86, "r²SCAN+rVV10": -1.09, "optB88-vdW": -0.79, "RPBE": 0.54}}, "rise_of_the_top_from_the_clean_face_eV": {"rev-vdW-DF2": 0.57, "r²SCAN+rVV10": 0.57, "optB88-vdW": 0.59, "RPBE": 1.13, "range": "0.56 eV, 78% of their mean size (0.02 eV without RPBE)", "signs": "agree"}, "rates": {"about": "By transition-state theory, at kT/h over the highest in free energy of the top and the two sides, with no tunnelling, diffusion or count of equivalent paths. Where two fragments meet, a constant is per site, and is to be multiplied by both coverages. The adsorbate's atoms vibrate harmonically on a rigid slab, with imaginary modes and those under 50 cm⁻¹ raised to that, which understates the entropy of what is loosely bound. They leave out the layer's own vibrations and the entropy of its arrangements. The products apart have no energy here, so no rise to them is counted.", "°C": [200, 300, 400], "forward": {"rev-vdW-DF2_zero_point_change_to_the_top_eV": -0.14, "rev-vdW-DF2_prefactor_over_the_top_at_300_°C_per_s": "1.1e+12", "log10_rate_constant_per_s": {"rev-vdW-DF2": [6.2, 7.2, 8.0], "r²SCAN+rVV10": [6.2, 7.3, 8.0], "optB88-vdW": [4.5, 5.8, 6.8], "RPBE": [2.1, 3.8, 5.1], "range": [4.1, 3.5, 2.9], "range_without_RPBE": [1.7, 1.5, 1.2]}}, "from_the_gas": {"about": "Of an ideal gas that is trapped at every collision, and then either leaves or takes this step, on 15 sites a nm². It assumes a free way to where the path begins, which may be a ready hole in the layer, so the real chance may be orders of magnitude lower.", "collisions_per_site_and_s_at_10_Pa": [9400.0, 8600.0, 7900.0], "log10_chance_per_collision_if_the_way_in_is_free": {"rev-vdW-DF2": [-1.5, -2.0, -2.4], "r²SCAN+rVV10": [0.0, -0.3, -0.7], "optB88-vdW": [-2.4, -2.8, -3.1], "RPBE": [-22.3, -19.2, -17.1], "range": [22.3, 18.9, 16.4], "range_without_RPBE": [2.4, 2.5, 2.4]}}}, "in_rev-vdW-DF2": {"apart": {"(CH3)3CNH2*": "N to 1 Ru", "H*": "H to 3 Ru"}, "along_the_path": {"before": {"eV_against_the_top_on_the_structures_mesh": -0.62, "parting_C6–H7_Å": 1.11, "bonded": "N to 1 Ru"}, "top": {"eV_against_the_top_on_the_structures_mesh": 0.0, "parting_C6–H7_Å": 1.52, "bonded": "C to 1 Ru; H to 1 Ru; N to 1 Ru"}, "after": {"eV_against_the_top_on_the_structures_mesh": -0.79, "parting_C6–H7_Å": 2.79, "bonded": "C to 2 Ru; H to 3 Ru; H to 1 Ru; N to 1 Ru"}}, "at_the_top": {"bonds_to_the_slab_Å": {"C6–Ru(s)": [2.31], "H7–Ru(s)": [1.68], "N14–Ru(s)": [2.22]}, "own_bonds_Å": {"C1–C5": 1.54, "C5–C6": 1.53, "C5–C10": 1.52, "C5–N14": 1.5}, "bader_charge_e": -0.1, "bader_charges_e": {"C1": 0.01, "C5": 0.33, "C6": -0.16, "C10": 0.0, "N14": -0.96}, "work_function_eV": {"the_layer_alone": 3.92, "with_it": 3.32}, "wavenumbers_cm-1": "970i 82 89 114 147 203 223 248 290 349 369 412 455 500 544 573 735 765 894 913 928 967 997 1043 1075 1095 1169 1219 1301 1344 1361 1383 1411 1426 1441 1446 1552 1798 2869 2915 2922 2960 2980 2988 3003 3008 3288 3370", "to_the_nearest_spectators_Å": ["H15–H(l) 1.94", "H11–H(l) 1.98", "H16–H(l) 2.09"], "structure_Å": "C1 0.00 0.00 4.37; H2 0.90 -0.60 4.16; H3 -0.65 -0.59 5.03; H4 0.30 0.91 4.91; C5 -0.73 0.35 3.06; C6 -1.12 -0.94 2.33; H7 -2.10 -0.32 1.34; H8 -0.24 -1.61 2.28; H9 -1.90 -1.47 2.90; C10 -1.95 1.21 3.37; H11 -2.45 1.49 2.42; H12 -1.66 2.13 3.89; H13 -2.67 0.66 3.99; N14 0.19 1.14 2.19; H15 0.32 2.08 2.57; H16 1.12 0.69 2.23; Ru(s) -1.31 -1.02 0.03; Ru(s) 0.01 1.33 -0.01; H(l) 0.85 3.94 2.62; H(l) -3.58 3.11 2.68; H(l) 3.15 1.14 2.01"}}, "notes": ["In RPBE the reactant lies above the free molecule at this structure, so barriers and rates from that state mean little there."], "doubts": ["The barrier to getting through the layer from the gas has no estimate here, and may be what limits this step."], "run_times": ["a search for a fragment's layers with the learned potential PET-MAD (136 atoms): 3,846 s on 16 vCPUs (AMD EPYC).", "anneals by molecular dynamics, and relaxations with a learned potential, and not DFT (88 atoms): 125 s on one shared H100.", "relaxations with a learned potential, and not DFT (88 atoms): 2 s on one shared H100.", "rev-vdW-DF2 relaxation of a slab in our DFT code, 4 runs (88 atoms): 64 to 194 s each on 16 vCPUs (AMD EPYC).", "rev-vdW-DF2 single point on a slab in our DFT code, with a search for lower electronic states, 3 runs (88 to 104 atoms): 24 to 744 s each on 16 vCPUs (AMD EPYC, Intel Xeon).", "a search for a fragment's poses with the learned potential PET-MAD (80 atoms): 494 s on 16 vCPUs (AMD EPYC).", "a search for a step's saddles with the learned potential PET-MAD, 2 runs (80 to 104 atoms): 447 to 1,309 s each on 16 vCPUs (AMD EPYC, Intel Xeon).", "a search for a fragment's poses among spectators with the learned potential PET-MAD (104 atoms): 392 s on 16 vCPUs (Intel Xeon).", "rev-vdW-DF2 search for a saddle and its ends in our DFT code, with the learned potential PET-MAD choosing the steps (104 atoms): 2,324 s on 16 vCPUs (Intel Xeon).", "r²SCAN+rVV10 single point on a slab in our DFT code, with a search for lower electronic states, 2 runs (88 to 104 atoms): 158 to 202 s each on 16 vCPUs (AMD EPYC, Intel Xeon).", "optB88-vdW single point on a slab in our DFT code, with a search for lower electronic states, 2 runs (88 to 104 atoms): 54 to 56 s each on 16 vCPUs (AMD EPYC).", "RPBE single point on a slab in our DFT code, with a search for lower electronic states, 2 runs (88 to 104 atoms): 42 to 94 s each on 16 vCPUs (AMD EPYC).", "rev-vdW-DF2 force constants of an adsorbate by finite differences in our DFT code, 3 runs (104 atoms): 425 to 1,625 s each on 16 vCPUs (AMD EPYC, Intel Xeon)."]}